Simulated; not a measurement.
{"formula": "NiPt", "space_group": "Pmmm", "property": "band gap", "method": {"name": "HSE06, without phonons or spin–orbit coupling", "program": "dft", "known_error": "In our tests HSE06 closed several narrow gaps, of up to 0.3 eV, and an optical one of 0.75 eV. A zero can also be false where the real crystal has a lower symmetry."}, "notes": ["The remaining notes are on the crystal's structure and ground state.", "r²SCAN can give a metal moments that are too large, or that the real one lacks, and can choose the wrong order."], "caution": "The crystal's structure or ground state is in some doubt; see the notes after the results.", "values": {"band_gap_eV": 0.0}, "measured": ["Measured on Pt0.5Ni0.5 (alloy, disordered fcc, Fm-3m): band gap 0 eV (a metal, no gap)."], "structure": {"cell": {"a": 2.68, "b": 3.547, "c": 16.626}, "sites": [["Ni", "2q", 0, 0, 0.0801], ["Ni", "2q", 0, 0, 0.2251], ["Ni", "2t", 0.5, 0.5, 0.1533], ["Pt", "1f", 0.5, 0.5, 0], ["Pt", "1h", 0.5, 0.5, 0.5], ["Pt", "2q", 0, 0, 0.4026], ["Pt", "2t", 0.5, 0.5, 0.3049]], "relaxed_in": "r²SCAN", "starting_structure": "a calculated one from the Alexandria database"}, "ground_state": {"method": "r²SCAN", "program": "dft", "energy_above_hull_meV_per_atom": 101, "band_gap_eV": 0.0, "band_gap_with_spin_orbit_eV": 0.0, "magnetic_order": "antiferromagnetic", "kind_of_order_is_decided_in_this_method": false}, "notes_on_the_results": {"notes": ["HSE06's result is from a start with a U on the d or f orbitals (but none in the result), which ends 7 meV per atom below the usual start, with no atom moved.", "The remaining notes are on the crystal's structure and ground state.", "The crystal lies 101 meV per atom above another structure of this formula, one from the Materials Project in space group P4/mmm.", "The magnetic order is undecided, since the lowest states are too close to rank with confidence."]}, "run_times": {"this_property": ["HSE06 single point with band energies, 2 runs (24 atoms, 70 k-points, bands at 16 k-points, spin-polarised): 6.2 to 14 min each on 32 vCPUs (Intel Xeon).", "HSE06 single point (24 atoms, 70 k-points, spin-polarised): 5.3 min on 16 vCPUs (AMD EPYC).", "Together these used 12 vCPU-hours."]}}